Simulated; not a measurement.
{"formula": "BiU2N2", "space_group": "I4/mmm", "property": "phonon-limited electrical resistivity", "method": {"name": "An attempt at harmonic phonons and their coupling to each spin's electrons by linear response in PBEsol, without spin–orbit coupling, and then at the Boltzmann equation with the spins held as they came out, whose result our own script scales to the converged plasma energies", "program": "dft"}, "notes": ["Magnons and disorder of the spins are left out. They add to the resistivity and mix the two spins' currents, the more so the nearer the ordering temperature is, which isn't calculated here. PBEsol treats the f electrons of U as ordinary band electrons, which is wrong where they are nearly localised. Spin–orbit coupling, which mixes the spins, is left out too, and may matter with Bi and U.", "These numbers are for spins that are held in order, which can itself make directions differ. If the real crystal orders only below 300 K, or not at all, then at 300 K its current isn't polarised, and any disordered moments may scatter more than the phonons do.", "It's in PBEsol since we don't run r²SCAN's linear response on magnets.", "The remaining notes are on the crystal's structure and ground state.", "A partly filled 5f shell has several states in r²SCAN, and a calculation can end in one that is up to 0.1 eV per atom above the lowest, with another gap and another ranking of the magnetic orders. In our tests, r²SCAN's volumes for metals with moments on uranium ran from 4% too small to 7% too large. In our tests against measurement, r²SCAN bound U₂N₃ too strongly, by 0.12 to 0.15 eV per atom, though it had UN's formation energy right.", "DFT can miss strong correlation in the 5f bands of uranium, so the real states at the Fermi level may be quite different.", "r²SCAN can give a metal moments that are too large, or that the real one lacks, and can choose the wrong order."], "caution": "Some of these results are doubtful; see the notes after them.", "structure": {"cell": {"a": 3.933, "c": 12.626}, "sites": [["Bi", "2a", 0, 0, 0], ["U", "4e", 0, 0, 0.3386], ["N", "4d", 0, 0.5, 0.25]], "relaxed_in": "r²SCAN", "starting_structure": "a measured one from the Crystallography Open Database"}, "values": {"resistivity_300K_microohm_cm": null}, "ground_state": {"method": "r²SCAN", "program": "dft", "energy_above_hull_meV_per_atom": 0, "magnetic_order": "ferromagnetic"}, "notes_on_the_results": {"notes": ["No value is given. It is a semimetal or a poor metal, with a plasma energy of 1.10 eV and 1.24 states per eV per atom in PBEsol for both spins together, whose few or slow carriers depend too much on the functional and the mesh.", "The run's numbers follow all the same. They may be far off.", "The DFT code relaxed the crystal again in PBEsol, starting from the ground state's magnetic order, where its volume is 6.4% smaller. The moments within its atoms' spheres are 22% below the ground state's, and its net moment is 3.00 μB per formula unit, against the ground state's 3.07. Linear response gave its harmonic phonons and their coupling to each spin's electrons, on a mesh that stands for a supercell 12 Å wide.", "With the spins held as they came out, the Boltzmann equation gives a perfect crystal 161 μΩ cm from phonons at 300 K, as the inverse of its mean conductivity. It is 133 in the plane of a and b, and 274 along c. The mean free path, weighted by the current, is 3.50 nm.", "Carriers, in PBEsol: those of the majority spin have a plasma energy of 1.10 eV and 1.24 states per eV per atom, with λ = 0.19 and λ_tr = 0.20. Those of the minority have next to no states at the Fermi level. λ_tr counts each collision by how much it turns the current.", "By Ziman's formula, each spin's conductivity goes as its plasma energy squared over λ_tr. If only phonons scatter, and no collision flips a spin, the current's spin polarisation is then +100%.", "By Drude's formula, the resistivity is scaled from the plasma energies on the Fermi surface's mesh to the converged ones. On half as many points along each axis of that mesh, it differs by up to 8%. For any spin that carries much of the current, the full mesh's density of states is within 3% of the converged one. The phonons' own mesh wasn't refined. The phonons were calculated directly at none of the wavevectors that would double the primitive cell, so an instability there could be missed.", "The remaining notes are on the crystal's structure and ground state.", "Learned potentials relaxed some other structures of this formula and put them higher, and DFT didn't calculate them, so one may still be lower.", "The ground state's moments on uranium are the spins alone, without the orbital moments that spin–orbit coupling brings. The real moments on uranium, and their order, may be quite different, and in many such metals they vanish.", "A distortion to a lower symmetry strains the crystal by up to 0.8%, which is averaged out in the structure that is given."], "on_the_method": {"known_error": "It leaves out magnons and disorder of the spins, and in our tests it gave 0.24 to 0.79 times the measured resistivities of seven magnets that are ordered at 300 K, and Fe's current a polarisation of 21%, against 77% measured in a film (arXiv:2412.20531), but no crystal in those tests has f electrons among its bands. Those runs had passed the checks that this one failed."}}, "run_times": {"this_property": ["PBEsol single point, 2 runs (5 atoms, spin-polarised): 7 s (96 k-points) and 12 s (972 k-points) on 4 vCPUs (AMD EPYC).", "PBEsol relaxation (5 atoms, 400 k-points, spin-polarised, 9 steps): 94 s on 4 vCPUs (AMD EPYC).", "PBEsol DFPT electron–phonon coupling with its ground state and Boltzmann resistivity (5 atoms, 9×9×9 k-mesh, 3×3×3 q-mesh, 22×22×22 fine k- and q-mesh, spin-polarised): 13 min on 60 vCPUs (Intel Xeon).", "Together these used 13 vCPU-hours."]}}